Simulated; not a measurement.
{"formula": "SrSeO4", "space_group": "P2_1/c", "property": "a U for most anions' p and metals' d shells, and the gap", "method": {"name": "ACBN0, starting from the crystal as relaxed in r²SCAN", "program": "Octopus 16.4; Quantum ESPRESSO 7.5", "run_in": "PBEsol+U by ACBN0", "as_run": ["Octopus calculated a U, less its J, for each shell below, from its own orbitals and occupations by ACBN0, self-consistently in PBEsol, without spin or spin–orbit coupling and with no atom moved."], "by_quantity": ["band gap: PBEsol with ACBN0's U's"], "in_general": "ACBN0 gives most anions' p shells and most metals' filled or filling d shells a U, from their Hartree–Fock energy, self-consistently in PBEsol without spin–orbit coupling. Its orbitals aren't orthogonalised, which can change gaps by 1 eV. A magnet starts from its ground state's order, and its orbitals' states aren't searched. On 67 crystals, four magnetic, our tests missed measured gaps by 0.5 eV on average, and by up to 2.4. Octopus calculates the U's and the bands, and Quantum ESPRESSO checks the gap with the same U's. Our own scripts read the gaps from them."}, "notes": ["Octopus calculated a U, less its J, for each shell below, from its own orbitals and occupations by ACBN0, self-consistently in PBEsol, without spin or spin–orbit coupling and with no atom moved.", "The band edges were sought on the k-mesh, and at the ground state's own edges and nearest valleys."], "values": {"band_gap_by_ACBN0_in_eV": 5.89, "mean_U_of_the_most_electronegative_anion's_p_shell_by_ACBN0_in_eV": 7.6}, "structure": {"cell": {"a": 6.871, "b": 7.355, "c": 8.665, "beta": 127.03}, "sites": [["Sr", "4e", 0.1787, 0.1567, 0.2795], ["Se", "4e", 0.3085, 0.665, 0.1935], ["O", "4e", 0.1165, 0.6621, 0.6148], ["O", "4e", 0.1913, 0.5047, 0.2469], ["O", "4e", 0.3287, 0.6099, 0.0194], ["O", "4e", 0.4108, 0.2152, 0.1241]], "relaxed_in": "r²SCAN", "starting_structure": "a measured one from the Crystallography Open Database"}, "notes_on_the_results": {"notes": ["Hubbard U: O1 2p 7.59, O2 2p 7.52, O3 2p 7.55, O4 2p 7.57 and Se 4p 1.09 eV. No other shell gets one. A state counts towards a U by its share on that shell, so the U is smaller, often by half, where the shell's band mixes with another.", "Band gap: those U's give 5.89 eV (Quantum ESPRESSO, which checks it, gives 5.94 eV). It is indirect, and the least direct one is 5.92 eV. In plain PBEsol, on the same structure, the gap is 3.87 eV."]}, "run_times": {"this_calculation": ["Octopus, PBEsol ACBN0 self-consistent DFT+U ground state with a second run without U (24 atoms, 2×2×2 k-mesh, 42×42×44 real-space grid): 29 min on 16 vCPUs (Intel Xeon)."]}}